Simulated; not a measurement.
{"fragment": "SiH3N(CH3)2", "formula": "SiC2H9N", "face": "NiSi(111)", "about": "Part of a network of reactions for the thermal atomic layer deposition of NiSi on itself. The slab was cut from the crystal at rev-vdW-DF2's lattice (a = 5.156, b = 3.364, c = 5.600 Å), and is 8.2 Å thick, with its lowest 57% of atoms held and Ni and Si outermost. In rev-vdW-DF2 it had the lowest surface energy, by only 1 to 3%, of 39 endings of 9 low-index faces that aren't polar, each in its smallest cell, at chemical potentials midway between those of the film's equilibria with its two neighbouring solids. In rev-vdW-DF2's tests of this slab with Cl, CO and an adatom, a finer k-mesh than the energies' moved an energy of adsorption by up to 0.01 eV (0.8%), a wider cell (where the site was the same) by 0.009 eV (0.7%), and more held layers by 0.03 eV (2.3%), where the percentages are of those energies' mean size.", "method": "Plane-wave PAW DFT. rev-vdW-DF2 made the structures and vibrations, from starts that learned potentials proposed, and r²SCAN+rVV10, optB88-vdW and RPBE are single points on those structures. optB88-vdW is close kin to rev-vdW-DF2, so their agreement shows little, and RPBE has no dispersion, so it binds large fragments too weakly. A star marks what is adsorbed. Each fragment is alone in its cell on a clean face, where a film that grows is crowded and rough. Energies are electronic, with no zero-point energy unless they say so. The slab is Ni42Si48, with its lowest 51 atoms held, in a cell of 1.16 nm² by 25 Å, with a dipole correction. Its k-mesh is 2×2 shifted for structures and 3×3 shifted for energies, which are extrapolated from a Gaussian smearing of 0.2 eV. Each energy had a search for lower electronic states. rev-vdW-DF2's also tested for a magnet, and the other methods have spin only where it found one. Free molecules and solids were relaxed in rev-vdW-DF2 too, in cells and meshes of their own, and each method has one cutoff for them and the slab. Atoms count as bonded within 1.22 times the sum of their covalent radii plus 0.1 Å, and hollows of different stacking aren't told apart. Wavenumbers are with the slab held still, so by the reduced mass the stretch of a bond to one of its atoms is too low, by up to about half where that atom is much the lighter.", "search": "The learned potential PET-MAD relaxed 112 starts, which were made by bringing the free molecule down onto the face, and as that could put its centre on the slab, 48 more that were docked. It then tried 64 changes to the lowest. Another learned potential relaxed 144 more starts. DFT relaxed 5 of the proposed structures.", "known_errors": ["Against 9 binding energies of H, O and small molecules on Ru, Rh and Ir, derived from measurements, the mean absolute error was 0.33 eV (29% of the mean size) in rev-vdW-DF2, 0.49 (43%) in r²SCAN+rVV10, 0.33 (29%) in optB88-vdW and 0.29 (25%) in RPBE. In rev-vdW-DF2, all of them were too strong. RPBE's error is mostly that of NH₃ and two alkanes, which it binds too weakly or not at all. In rev-vdW-DF2, 7 differences between them of over 0.2 eV (0.61 on average) were 25% off, and 100% had the right sign. So rev-vdW-DF2 missed our pass mark (0.2 eV and 25%, with differences under 50% off and 85% right in sign). Trends between faces are barely tested. No measured case had a halogen, a precursor or a large ligand, or was on Mo or a compound.", "A random 75 early fragments were searched again, about three times as hard and from another seed. In rev-vdW-DF2 that found a state over 0.1 eV lower (3% of a mean formation energy) in 6 of them, by at most 0.8 eV. The larger ones among them had had about 50 to 65 starts on PET-MAD, where later ones have 112."], "first_starts_that_became_something_else_on_PET-MAD": {"SiH2N(CH3)2* + H*": 13}, "adsorption_energy_eV": {"reaction": "SiH3N(CH3)2(g) → SiH3N(CH3)2*", "rev-vdW-DF2": -1.21, "r²SCAN+rVV10": -1.4, "optB88-vdW": -1.24, "RPBE": -0.09, "range": "1.31 eV, 133% of their mean size (0.19 eV without RPBE)", "signs": "agree"}, "formation_energy_eV": {"reaction": "2 CH4(g) + NH3(g) + SiH4(g) → SiH3N(CH3)2* + 3 H2(g)", "rev-vdW-DF2": 0.41, "r²SCAN+rVV10": 0.46, "optB88-vdW": 0.34, "RPBE": 2.04, "range": "1.70 eV, 209% of their mean size (0.12 eV without RPBE)", "signs": "agree"}, "desorption": {"about": "Whole, by detailed balance with an ideal gas, assuming that every collision sticks with no barrier, on 15 sites a nm². It may react sooner. The adsorbate's atoms vibrate harmonically on a rigid slab, with imaginary modes and those under 50 cm⁻¹ raised to that, which understates the entropy of what is loosely bound.", "°C": [200, 300, 400], "rev-vdW-DF2_zero_point_change_on_adsorbing_eV": 0.07, "free_energy_of_adsorption_at_10_Pa_eV": {"rev-vdW-DF2": [0.21, 0.49, 0.77], "r²SCAN+rVV10": [0.03, 0.31, 0.58], "optB88-vdW": [0.19, 0.47, 0.74]}, "log10_rate_constant_per_s": {"rev-vdW-DF2": [6.2, 8.2, 9.6], "r²SCAN+rVV10": [4.3, 6.6, 8.3], "optB88-vdW": [6.0, 8.0, 9.5], "range": [1.9, 1.6, 1.3]}, "unbound_at_this_structure_or_too_weakly_bound_for_a_rate_in": ["RPBE"]}, "in_rev-vdW-DF2": {"bonded": "N to 1 Si", "bonds_to_the_slab_Å": {"N5–Si(s)": [2.02]}, "own_bonds_Å": {"C1–N5": 1.5, "N5–C6": 1.5, "N5–Si10": 1.85, "Si10–H11": 1.5, "Si10–H12": 1.48, "Si10–H13": 1.48}, "bader_charge_e": -0.05, "bader_charges_e": {"C1": 0.25, "N5": -1.5, "C6": 0.25, "Si10": 2.69}, "work_function_eV": {"clean": 4.92, "with_it": 3.76}, "largest_move_of_a_slab_atom_Å": 0.09, "wavenumbers_cm-1": "55 71 91 147 206 228 232 268 277 296 336 439 587 621 668 854 871 882 919 984 1080 1090 1153 1199 1383 1409 1416 1428 1437 1445 2134 2195 2235 2921 2923 2999 3004 3011 3015", "poses_and_their_eV_above_it_on_the_structures_mesh": [["N to 1 Si", 0.0], ["N to 1 Si", 0.02], ["N to 1 Si; Si to 2 Ni and 1 Si; H to 1 Ni (×2)", 0.28]], "structure_Å": "C1 0.00 0.00 2.39; H2 -0.99 -0.25 1.98; H3 0.33 0.96 1.98; H4 -0.07 0.07 3.49; N5 0.97 -1.08 2.02; C6 0.51 -2.36 2.64; H7 0.45 -2.24 3.73; H8 -0.48 -2.62 2.25; H9 1.21 -3.17 2.38; Si10 2.61 -0.65 2.77; H11 2.32 -0.78 4.23; H12 3.60 -1.68 2.35; H13 2.95 0.74 2.41; Si(s) 1.23 -1.24 0.02"}, "doubts": ["Some of these results are doubtful; see the notes after them."], "notes_on_the_results": {"doubts": ["In DFT 1 of its 5 starts didn't stay whole, and the lowest of those became SiH2N(CH3)2* + H*, so this minimum may be a high and short-lived one, whose energy is no guide to how strongly the face binds it."]}, "run_times": ["a search for a fragment's poses with the learned potential PET-MAD (103 atoms): 1,214 s on 16 vCPUs (AMD EPYC).", "relaxations with a learned potential, and not DFT (103 atoms): 28 s on one shared H100.", "rev-vdW-DF2 relaxation of a slab, 6 runs (90 to 103 atoms): 40 to 358 s each on 16 vCPUs (AMD EPYC).", "rev-vdW-DF2 single point on a slab, with a search for lower electronic states, 3 runs (90 to 103 atoms): 27 to 397 s each on 16 vCPUs (AMD EPYC).", "r²SCAN+rVV10 single point on a slab, with a search for lower electronic states, 2 runs (90 to 103 atoms): 126 to 208 s each on 16 vCPUs (AMD EPYC).", "optB88-vdW single point on a slab, with a search for lower electronic states, 2 runs (90 to 103 atoms): 44 to 101 s each on 16 vCPUs (AMD EPYC).", "RPBE single point on a slab, with a search for lower electronic states, 2 runs (90 to 103 atoms): 29 to 51 s each on 16 vCPUs (AMD EPYC).", "rev-vdW-DF2 force constants of an adsorbate by finite differences in the DFT code, 3 runs (103 atoms): 493 to 671 s each on 16 vCPUs (AMD EPYC)."]}